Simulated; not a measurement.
{"material": "amorphous Al₀.₆Ga₀.₄O₁.₂₉N₀.₁₄ on 4H-SiC", "family": "amorphous insulators on GaN and silicon carbide", "design": {"channel": "4H-SiC", "host": "Al", "guest": "Ga", "share": 0.4, "nitrogen": 0.1}, "what": "one periodic stack of amorphous Al₀.₆Ga₀.₄O₁.₂₉N₀.₁₄ and 4H-SiC(0001), with two interfaces", "formula": "Al29Ga19C120H24N8O72Si120", "method": "Quenched from the melt with the learned potential PET-MAD, and partly relaxed in r²SCAN with the channel's inner planes held. The barriers use this stack's line-up, HSE06 edges for the channel, and dielectric-dependent PBE0 edges for the vibrating glass. The channel is two mirrored halves, whose backs are capped with hydrogen and face each other across a gap.", "check_against_measurements": {"summary": "Barriers for holes were compared with 18 photoemission values from three groups, mostly of simple oxides on GaN. A change of insulator within one group's values was 0.63 eV off, against 1.03 eV for predicting no change, but among the metal oxides alone it was hardly better than predicting no change. Barriers for electrons failed the same check (1.6 eV off, no better than no change), and oxynitrides, the interface's own dipole and the other properties are unchecked.", "properties": {"barrier for holes": {"bar": "missed, with an error in a change of 0.63 eV, where 0.5 was allowed and predicting no change gives 1.03", "least_change_taken_as_resolved": "0.65 eV"}}, "failed": {"barrier for electrons": "an error in a change of 1.63 eV, against a bar of 0.50 and 1.60 for predicting no change"}}, "known_limit": "Against 12 measured cases on GaN and SiC, ten of this method's conduction edges were within about 0.8 eV, as often high as low. MgO's was about 3 eV too low, and that of an oxide of Al and Ti 1.5 eV too high. So a change in the barrier for electrons between insulators was no better than predicting none.", "caveats": ["By our own rule, a cell is partly crystallised if its cations' strongest Bragg peak is over half a perfect crystal's. Glassy ones have 0.15 to 0.4 of it, and some lie between.", "The hybrid's gaps of these glasses can miss those of real films by about 2 eV either way. Silica's is 9.9 eV against a measured 8.9 (Afanas'ev and Stesmans, 2000), and MgO's barriers on GaN are 2.3 eV for holes and 0.1 for electrons, against a measured 1.2 and 2.8 (Supardan and colleagues, 2019)."], "against_photoemission": "This very pair wasn't compared. In the check's Al₂O₃ on 4H-SiC, the insulator's conduction edge over the channel's valence edge is 0.82 eV below one group's measured value, and the barrier for holes is 0.71 eV above one group's measured value. Nitrogen moves the valence edge, and this design may miss by another amount.", "quench_ps": 14.1, "partly_crystallised": false, "strongest_bragg_peak_of_the_cations": 0.258, "barriers_ev": {"electrons": 0.047, "holes": 2.371}, "r2scan_gap_at_one_k_point_ev": 2.289, "largest_force_left_ev_angstrom": 0.081, "structure_from_learned_potential": {"lattice_angstrom": [[9.228, 5.328, 0.0], [-9.228, 5.328, 0.0], [0.0, 0.0, 44.927]], "sites_fractional": [["Si", 0.9998, 0.5051, 0.6093], ["Si", 0.1678, 0.8342, 0.6081], ["Si", 0.0037, 0.0063, 0.6105], ["Si", 0.1716, 0.3395, 0.6103], ["Si", 0.3338, 0.67, 0.609], ["Si", 0.335, 0.1675, 0.6105], ["Si", 0.5003, 0.5042, 0.6097], ["Si", 0.6723, 0.8394, 0.6127], ["Si", 0.4972, 0.9997, 0.6119], ["Si", 0.6626, 0.3352, 0.6109], ["Si", 0.8364, 0.6722, 0.609], ["Si", 0.8342, 0.173, 0.6111], ["C", 0.167, 0.6684, 0.5945], ["C", 0.3341, 0.002, 0.5959], ["C", 0.1705, 0.1721, 0.5965], ["C", 0.3353, 0.5042, 0.5957], ["C", 0.5035, 0.8366, 0.5973], ["C", 0.4982, 0.3355, 0.5962], ["C", 0.6683, 0.6708, 0.5968], ["C", 0.8357, 0.0052, 0.5972], ["C", 0.6641, 0.1681, 0.5974], ["C", 0.8312, 0.5013, 0.5963], ["C", 0.0022, 0.8379, 0.5957], ["C", 0.0032, 0.338, 0.5968], ["Si", 0.1667, 0.6667, 0.5533], ["Si", 0.3338, 0.0006, 0.554], ["Si", 0.1674, 0.1678, 0.5542], ["Si", 0.3335, 0.5006, 0.5538], ["Si", 0.5012, 0.8343, 0.5546], ["Si", 0.4995, 0.3334, 0.5541], ["Si", 0.6667, 0.6676, 0.5543], ["Si", 0.8333, 0.0007, 0.5547], ["Si", 0.6657, 0.1665, 0.5547], ["Si", 0.8326, 0.4997, 0.5541], ["Si", 0.0003, 0.8342, 0.5538], ["Si", 0.0007, 0.3339, 0.5543], ["C", 0.1667, 0.5, 0.54], ["C", 0.3333, 0.8333, 0.54], ["C", 0.1667, 1.0, 0.54], ["C", 0.3333, 0.3333, 0.54], ["C", 0.5, 0.6667, 0.54], ["C", 0.5, 0.1667, 0.54], ["C", 0.6667, 0.5, 0.54], ["C", 0.8333, 0.8333, 0.54], ["C", 0.6667, 1.0, 0.54], ["C", 0.8333, 0.3333, 0.54], ["C", 0.0, 0.6667, 0.54], ["C", 0.0, 0.1667, 0.54], ["Si", 0.1667, 0.5, 0.4979], ["Si", 0.3333, 0.8333, 0.4979], ["Si", 0.1667, 1.0, 0.4979], ["Si", 0.3333, 0.3333, 0.4979], ["Si", 0.5, 0.6667, 0.4979], ["Si", 0.5, 0.1667, 0.4979], ["Si", 0.6667, 0.5, 0.4979], ["Si", 0.8333, 0.8333, 0.4979], ["Si", 0.6667, 1.0, 0.4979], ["Si", 0.8333, 0.3333, 0.4979], ["Si", 0.0, 0.6667, 0.4979], ["Si", 0.0, 0.1667, 0.4979], ["C", 0.1667, 0.6667, 0.4838], ["C", 0.3333, 0.0, 0.4838], ["C", 0.1667, 0.1667, 0.4838], ["C", 0.3333, 0.5, 0.4838], ["C", 0.5, 0.8333, 0.4838], ["C", 0.5, 0.3333, 0.4838], ["C", 0.6667, 0.6667, 0.4838], ["C", 0.8333, 0.0, 0.4838], ["C", 0.6667, 0.1667, 0.4838], ["C", 0.8333, 0.5, 0.4838], ["C", 0.0, 0.8333, 0.4838], ["C", 0.0, 0.3333, 0.4838], ["Si", 0.1667, 0.6667, 0.4418], ["Si", 0.3333, 0.0, 0.4418], ["Si", 0.1667, 0.1667, 0.4418], ["Si", 0.3333, 0.5, 0.4418], ["Si", 0.5, 0.8333, 0.4418], ["Si", 0.5, 0.3333, 0.4418], ["Si", 0.6667, 0.6667, 0.4418], ["Si", 0.8333, 0.0, 0.4418], ["Si", 0.6667, 0.1667, 0.4418], ["Si", 0.8333, 0.5, 0.4418], ["Si", 0.0, 0.8333, 0.4418], ["Si", 0.0, 0.3333, 0.4418], ["C", 1.0, 0.5, 0.428], ["C", 0.1667, 0.8333, 0.428], ["C", 0.0, 0.0, 0.428], ["C", 0.1667, 0.3333, 0.428], ["C", 0.3333, 0.6667, 0.428], ["C", 0.3333, 0.1667, 0.428], ["C", 0.5, 0.5, 0.428], ["C", 0.6667, 0.8333, 0.428], ["C", 0.5, 1.0, 0.428], ["C", 0.6667, 0.3333, 0.428], ["C", 0.8333, 0.6667, 0.428], ["C", 0.8333, 0.1667, 0.428], ["Si", 1.0, 0.5, 0.3858], ["Si", 0.1667, 0.8333, 0.3858], ["Si", 0.0, 0.0, 0.3858], ["Si", 0.1667, 0.3333, 0.3858], ["Si", 0.3333, 0.6667, 0.3858], ["Si", 0.3333, 0.1667, 0.3858], ["Si", 0.5, 0.5, 0.3858], ["Si", 0.6667, 0.8333, 0.3858], ["Si", 0.5, 1.0, 0.3858], ["Si", 0.6667, 0.3333, 0.3858], ["Si", 0.8333, 0.6667, 0.3858], ["Si", 0.8333, 0.1667, 0.3858], ["C", 0.1667, 0.6667, 0.3718], ["C", 0.3333, 0.0, 0.3718], ["C", 0.1667, 0.1667, 0.3718], ["C", 0.3333, 0.5, 0.3718], ["C", 0.5, 0.8333, 0.3718], ["C", 0.5, 0.3333, 0.3718], ["C", 0.6667, 0.6667, 0.3718], ["C", 0.8333, 0.0, 0.3718], ["C", 0.6667, 0.1667, 0.3718], ["C", 0.8333, 0.5, 0.3718], ["C", 0.0, 0.8333, 0.3718], ["C", 0.0, 0.3333, 0.3718], ["H", 0.1667, 0.6667, 0.3479], ["H", 0.3333, 0.0, 0.3479], ["H", 0.1667, 0.1667, 0.3479], ["H", 0.3333, 0.5, 0.3479], ["H", 0.5, 0.8333, 0.3479], ["H", 0.5, 0.3333, 0.3479], ["H", 0.6667, 0.6667, 0.3479], ["H", 0.8333, 0.0, 0.3479], ["H", 0.6667, 0.1667, 0.3479], ["H", 0.8333, 0.5, 0.3479], ["H", 0.0, 0.8333, 0.3479], ["H", 0.0, 0.3333, 0.3479], ["Si", 0.0057, 0.5037, 0.0003], ["Si", 0.169, 0.8377, 0.0008], ["Si", 0.0023, 0.0017, 0.9995], ["Si", 0.1653, 0.3346, 0.9991], ["Si", 0.3383, 0.6734, 0.9997], ["Si", 0.3327, 0.1676, 0.0027], ["Si", 0.5039, 0.5058, 0.0008], ["Si", 0.6676, 0.8325, 0.9988], ["Si", 0.5014, 0.0016, 0.0002], ["Si", 0.6655, 0.3295, 0.9968], ["Si", 0.835, 0.667, 0.999], ["Si", 0.8379, 0.1675, 0.9988], ["C", 0.1703, 0.6707, 0.014], ["C", 0.3356, 0.0025, 0.0151], ["C", 0.1662, 0.1684, 0.0145], ["C", 0.3345, 0.5031, 0.0131], ["C", 0.5042, 0.8357, 0.014], ["C", 0.5021, 0.3356, 0.0136], ["C", 0.6704, 0.6697, 0.0139], ["C", 0.8343, 0.9998, 0.0127], ["C", 0.6703, 0.1683, 0.0128], ["C", 0.8338, 0.4989, 0.0122], ["C", 0.9999, 0.8339, 0.0139], ["C", 0.0002, 0.3349, 0.0141], ["Si", 0.1673, 0.6673, 0.0561], ["Si", 0.3337, 0.0003, 0.0566], ["Si", 0.1662, 0.167, 0.0563], ["Si", 0.3333, 0.5005, 0.0556], ["Si", 0.501, 0.8336, 0.056], ["Si", 0.5009, 0.3339, 0.0559], ["Si", 0.6676, 0.6676, 0.056], ["Si", 0.8332, 0.9998, 0.0555], ["Si", 0.6678, 0.1676, 0.0554], ["Si", 0.833, 0.4993, 0.0552], ["Si", 0.9996, 0.8333, 0.0559], ["Si", 0.9996, 0.3334, 0.0559], ["C", 0.1667, 0.5, 0.0699], ["C", 0.3333, 0.8333, 0.0699], ["C", 0.1667, 1.0, 0.0699], ["C", 0.3333, 0.3333, 0.0699], ["C", 0.5, 0.6667, 0.0699], ["C", 0.5, 0.1667, 0.0699], ["C", 0.6667, 0.5, 0.0699], ["C", 0.8333, 0.8333, 0.0699], ["C", 0.6667, 1.0, 0.0699], ["C", 0.8333, 0.3333, 0.0699], ["C", 0.0, 0.6667, 0.0699], ["C", 0.0, 0.1667, 0.0699], ["Si", 0.1667, 0.5, 0.1121], ["Si", 0.3333, 0.8333, 0.1121], ["Si", 0.1667, 1.0, 0.1121], ["Si", 0.3333, 0.3333, 0.1121], ["Si", 0.5, 0.6667, 0.1121], ["Si", 0.5, 0.1667, 0.1121], ["Si", 0.6667, 0.5, 0.1121], ["Si", 0.8333, 0.8333, 0.1121], ["Si", 0.6667, 1.0, 0.1121], ["Si", 0.8333, 0.3333, 0.1121], ["Si", 0.0, 0.6667, 0.1121], ["Si", 0.0, 0.1667, 0.1121], ["C", 0.1667, 0.6667, 0.1261], ["C", 0.3333, 0.0, 0.1261], ["C", 0.1667, 0.1667, 0.1261], ["C", 0.3333, 0.5, 0.1261], ["C", 0.5, 0.8333, 0.1261], ["C", 0.5, 0.3333, 0.1261], ["C", 0.6667, 0.6667, 0.1261], ["C", 0.8333, 0.0, 0.1261], ["C", 0.6667, 0.1667, 0.1261], ["C", 0.8333, 0.5, 0.1261], ["C", 0.0, 0.8333, 0.1261], ["C", 0.0, 0.3333, 0.1261], ["Si", 0.1667, 0.6667, 0.1681], ["Si", 0.3333, 0.0, 0.1681], ["Si", 0.1667, 0.1667, 0.1681], ["Si", 0.3333, 0.5, 0.1681], ["Si", 0.5, 0.8333, 0.1681], ["Si", 0.5, 0.3333, 0.1681], ["Si", 0.6667, 0.6667, 0.1681], ["Si", 0.8333, 0.0, 0.1681], ["Si", 0.6667, 0.1667, 0.1681], ["Si", 0.8333, 0.5, 0.1681], ["Si", 0.0, 0.8333, 0.1681], ["Si", 0.0, 0.3333, 0.1681], ["C", 1.0, 0.5, 0.182], ["C", 0.1667, 0.8333, 0.182], ["C", 0.0, 0.0, 0.182], ["C", 0.1667, 0.3333, 0.182], ["C", 0.3333, 0.6667, 0.182], ["C", 0.3333, 0.1667, 0.182], ["C", 0.5, 0.5, 0.182], ["C", 0.6667, 0.8333, 0.182], ["C", 0.5, 1.0, 0.182], ["C", 0.6667, 0.3333, 0.182], ["C", 0.8333, 0.6667, 0.182], ["C", 0.8333, 0.1667, 0.182], ["Si", 1.0, 0.5, 0.2242], ["Si", 0.1667, 0.8333, 0.2242], ["Si", 0.0, 0.0, 0.2242], ["Si", 0.1667, 0.3333, 0.2242], ["Si", 0.3333, 0.6667, 0.2242], ["Si", 0.3333, 0.1667, 0.2242], ["Si", 0.5, 0.5, 0.2242], ["Si", 0.6667, 0.8333, 0.2242], ["Si", 0.5, 1.0, 0.2242], ["Si", 0.6667, 0.3333, 0.2242], ["Si", 0.8333, 0.6667, 0.2242], ["Si", 0.8333, 0.1667, 0.2242], ["C", 0.1667, 0.6667, 0.2382], ["C", 0.3333, 0.0, 0.2382], ["C", 0.1667, 0.1667, 0.2382], ["C", 0.3333, 0.5, 0.2382], ["C", 0.5, 0.8333, 0.2382], ["C", 0.5, 0.3333, 0.2382], ["C", 0.6667, 0.6667, 0.2382], ["C", 0.8333, 0.0, 0.2382], ["C", 0.6667, 0.1667, 0.2382], ["C", 0.8333, 0.5, 0.2382], ["C", 0.0, 0.8333, 0.2382], ["C", 0.0, 0.3333, 0.2382], ["H", 0.1667, 0.6667, 0.262], ["H", 0.3333, 0.0, 0.262], ["H", 0.1667, 0.1667, 0.262], ["H", 0.3333, 0.5, 0.262], ["H", 0.5, 0.8333, 0.262], ["H", 0.5, 0.3333, 0.262], ["H", 0.6667, 0.6667, 0.262], ["H", 0.8333, 0.0, 0.262], ["H", 0.6667, 0.1667, 0.262], ["H", 0.8333, 0.5, 0.262], ["H", 0.0, 0.8333, 0.262], ["H", 0.0, 0.3333, 0.262], ["O", 0.5234, 0.6468, 0.9102], ["O", 0.0996, 0.8881, 0.6915], ["O", 0.5232, 0.4165, 0.6942], ["O", 0.3196, 0.6706, 0.6455], ["Al", 0.7376, 0.8846, 0.6863], ["O", 0.7326, 0.5584, 0.9146], ["N", 0.6181, 0.0, 0.7577], ["O", 0.708, 0.2893, 0.7002], ["Al", 0.9929, 0.7352, 0.8279], ["O", 0.4703, 0.9822, 0.6482], ["N", 0.5587, 0.213, 0.8916], ["O", 0.1427, 0.0509, 0.7471], ["O", 0.6626, 0.8201, 0.9615], ["Ga", 0.5661, 0.5467, 0.7313], ["Al", 0.4786, 0.3343, 0.9504], ["Ga", 0.3714, 0.3692, 0.847], ["Ga", 0.5481, 0.023, 0.7204], ["Al", 0.3461, 0.3967, 0.6752], ["Al", 0.3029, 0.1881, 0.7292], ["Al", 0.8349, 0.0356, 0.9306], ["Ga", 0.0309, 0.3985, 0.736], ["O", 0.2425, 0.3716, 0.8745], ["Al", 0.8166, 0.2205, 0.6832], ["O", 0.2077, 0.4198, 0.7954], ["Ga", 0.528, 0.245, 0.6795], ["O", 0.6459, 0.6947, 0.7003], ["O", 0.8372, 0.191, 0.6465], ["O", 0.2989, 0.932, 0.8651], ["Ga", 0.2967, 0.0136, 0.8263], ["N", 0.0105, 0.5771, 0.8083], ["Ga", 0.8306, 0.0491, 0.7373], ["Ga", 0.1901, 0.6008, 0.7932], ["O", 0.7503, 0.8236, 0.8575], ["Al", 0.0142, 0.699, 0.6714], ["O", 0.0475, 0.6642, 0.9182], ["Al", 0.3253, 0.8212, 0.6655], ["O", 0.1735, 0.8552, 0.9647], ["O", 0.8297, 0.2576, 0.7974], ["O", 0.4957, 0.9964, 0.9646], ["Al", 0.1721, 0.0056, 0.9485], ["O", 0.9884, 0.2259, 0.7533], ["O", 0.8189, 0.9031, 0.7635], ["Al", 0.0136, 0.8951, 0.7247], ["O", 0.4128, 0.8449, 0.7024], ["O", 0.3259, 0.168, 0.9649], ["Al", 0.8139, 0.0021, 0.8391], ["O", 0.831, 0.8693, 0.916], ["N", 0.4974, 0.0527, 0.8242], ["O", 0.7201, 0.3673, 0.8383], ["O", 0.498, 0.5065, 0.6467], ["O", 0.8064, 0.6376, 0.8106], ["O", 0.2396, 0.2147, 0.694], ["O", 0.6997, 0.5058, 0.7482], ["Ga", 0.622, 0.831, 0.7741], ["Al", 0.8945, 0.3916, 0.8261], ["O", 0.5157, 0.5069, 0.9641], ["Al", 0.6503, 0.4902, 0.8266], ["O", 0.7471, 0.111, 0.8551], ["O", 0.6584, 0.0166, 0.9213], ["O", 0.8633, 0.3682, 0.9216], ["Al", 0.3548, 0.1022, 0.8848], ["Al", 0.4862, 0.8713, 0.9379], ["O", 0.8563, 0.1675, 0.9621], ["N", 0.1145, 0.9076, 0.8104], ["O", 0.2059, 0.0087, 0.9105], ["O", 0.8516, 0.5935, 0.694], ["Al", 0.4695, 0.8541, 0.8295], ["Ga", 0.8895, 0.5992, 0.7733], ["O", 0.5086, 0.6328, 0.7627], ["O", 0.3461, 0.6968, 0.9632], ["Al", 0.0423, 0.2462, 0.8736], ["O", 0.6863, 0.8415, 0.6487], ["Al", 0.1618, 0.0555, 0.6704], ["O", 0.1576, 0.6652, 0.6889], ["Al", 0.5762, 0.6927, 0.8708], ["Al", 0.6282, 0.177, 0.8548], ["O", 0.0037, 0.5212, 0.6458], ["Al", 0.7846, 0.4547, 0.7203], ["Ga", 0.1643, 0.8164, 0.8935], ["O", 0.994, 0.3548, 0.6959], ["O", 0.3331, 0.1591, 0.6481], ["Ga", 0.5918, 0.4112, 0.892], ["O", 0.1701, 0.8237, 0.6451], ["O", 0.6482, 0.3414, 0.6472], ["O", 0.3635, 0.7546, 0.7992], ["O", 0.4127, 0.3511, 0.9154], ["O", 0.9028, 0.9538, 0.7075], ["N", 0.7218, 0.0421, 0.7014], ["O", 0.9562, 0.0705, 0.8082], ["Al", 0.3784, 0.4551, 0.7793], ["O", 0.9743, 0.7755, 0.7546], ["O", 0.197, 0.5668, 0.7499], ["Ga", 0.0111, 0.2529, 0.7966], ["O", 0.6513, 0.9154, 0.8126], ["O", 0.0179, 0.0074, 0.9629], ["O", 0.978, 0.1995, 0.9118], ["O", 0.0248, 0.5159, 0.9633], ["O", 0.1486, 0.3317, 0.9637], ["O", 0.9918, 0.779, 0.8674], ["Ga", 0.2951, 0.663, 0.7167], ["Al", 0.3388, 0.4752, 0.9085], ["N", 0.5625, 0.5106, 0.8606], ["O", 0.3256, 0.8075, 0.9161], ["Ga", 0.6429, 0.0927, 0.7942], ["O", 0.009, 0.3365, 0.8431], ["O", 0.0209, 0.016, 0.6462], ["O", 0.3824, 0.3606, 0.7473], ["O", 0.331, 0.1807, 0.8515], ["O", 0.1889, 0.4947, 0.92], ["O", 0.9771, 0.0603, 0.8649], ["Ga", 0.6826, 0.5828, 0.6716], ["Al", 0.694, 0.6921, 0.9359], ["O", 0.1928, 0.3617, 0.6475], ["Ga", 0.139, 0.4912, 0.6685], ["Al", 0.1942, 0.6516, 0.937], ["Al", 0.8714, 0.5371, 0.9344], ["O", 0.4543, 0.7374, 0.8572], ["O", 0.3, 0.514, 0.6956], ["Ga", 0.0134, 0.954, 0.7827], ["Ga", 0.6736, 0.2068, 0.9272], ["Al", 0.9091, 0.883, 0.8794], ["O", 0.4293, 0.1241, 0.7132], ["Al", 0.0181, 0.3442, 0.9384], ["N", 0.6411, 0.3188, 0.9584], ["O", 0.469, 0.4188, 0.8083], ["O", 0.9082, 0.4646, 0.7469], ["O", 0.8284, 0.6608, 0.9621], ["O", 0.8481, 0.6816, 0.6457]]}, "structure_after_r2scan": {"lattice_angstrom": [[9.228, 5.328, 0.0], [-9.228, 5.328, 0.0], [0.0, 0.0, 44.927]], "sites_fractional": [["Si", 0.998, 0.5017, 0.609], ["Si", 0.1656, 0.8305, 0.6081], ["Si", 0.0014, 0.0025, 0.6103], ["Si", 0.169, 0.3357, 0.6099], ["Si", 0.332, 0.6666, 0.609], ["Si", 0.3331, 0.1641, 0.6102], ["Si", 0.4975, 0.5002, 0.6096], ["Si", 0.6698, 0.8352, 0.6123], ["Si", 0.4952, 0.9965, 0.612], ["Si", 0.6615, 0.3333, 0.6109], ["Si", 0.8345, 0.6688, 0.609], ["Si", 0.8321, 0.1691, 0.6109], ["C", 0.1655, 0.6655, 0.5945], ["C", 0.3323, 0.9989, 0.596], ["C", 0.1686, 0.1688, 0.5965], ["C", 0.3332, 0.5012, 0.5956], ["C", 0.5017, 0.8339, 0.5973], ["C", 0.4967, 0.3325, 0.5962], ["C", 0.6662, 0.6671, 0.5968], ["C", 0.8338, 0.002, 0.597], ["C", 0.6624, 0.1657, 0.5976], ["C", 0.83, 0.4989, 0.5962], ["C", 0.0004, 0.8347, 0.5957], ["C", 0.0009, 0.3346, 0.5967], ["Si", 0.1664, 0.6663, 0.5533], ["Si", 0.3334, 1.0, 0.554], ["Si", 0.1672, 0.1673, 0.5542], ["Si", 0.3333, 0.5002, 0.5538], ["Si", 0.5009, 0.8339, 0.5546], ["Si", 0.4991, 0.3328, 0.5541], ["Si", 0.6664, 0.6668, 0.5543], ["Si", 0.8331, 0.0002, 0.5546], ["Si", 0.6652, 0.1659, 0.5548], ["Si", 0.8323, 0.4993, 0.554], ["Si", 1.0, 0.8335, 0.5538], ["Si", 0.0004, 0.3335, 0.5543], ["C", 0.1667, 0.5, 0.54], ["C", 0.3333, 0.8333, 0.54], ["C", 0.1667, 1.0, 0.54], ["C", 0.3333, 0.3333, 0.54], ["C", 0.5, 0.6667, 0.54], ["C", 0.5, 0.1667, 0.54], ["C", 0.6667, 0.5, 0.54], ["C", 0.8333, 0.8333, 0.54], ["C", 0.6667, 1.0, 0.54], ["C", 0.8333, 0.3333, 0.54], ["C", 0.0, 0.6667, 0.54], ["C", 0.0, 0.1667, 0.54], ["Si", 0.1667, 0.5, 0.4979], ["Si", 0.3333, 0.8333, 0.4979], ["Si", 0.1667, 1.0, 0.4979], ["Si", 0.3333, 0.3333, 0.4979], ["Si", 0.5, 0.6667, 0.4979], ["Si", 0.5, 0.1667, 0.4979], ["Si", 0.6667, 0.5, 0.4979], ["Si", 0.8333, 0.8333, 0.4979], ["Si", 0.6667, 1.0, 0.4979], ["Si", 0.8333, 0.3333, 0.4979], ["Si", 0.0, 0.6667, 0.4979], ["Si", 0.0, 0.1667, 0.4979], ["C", 0.1667, 0.6667, 0.4838], ["C", 0.3333, 0.0, 0.4838], ["C", 0.1667, 0.1667, 0.4838], ["C", 0.3333, 0.5, 0.4838], ["C", 0.5, 0.8333, 0.4838], ["C", 0.5, 0.3333, 0.4838], ["C", 0.6667, 0.6667, 0.4838], ["C", 0.8333, 0.0, 0.4838], ["C", 0.6667, 0.1667, 0.4838], ["C", 0.8333, 0.5, 0.4838], ["C", 0.0, 0.8333, 0.4838], ["C", 0.0, 0.3333, 0.4838], ["Si", 0.1667, 0.6667, 0.4418], ["Si", 0.3333, 0.0, 0.4418], ["Si", 0.1667, 0.1667, 0.4418], ["Si", 0.3333, 0.5, 0.4418], ["Si", 0.5, 0.8333, 0.4418], ["Si", 0.5, 0.3333, 0.4418], ["Si", 0.6667, 0.6667, 0.4418], ["Si", 0.8333, 0.0, 0.4418], ["Si", 0.6667, 0.1667, 0.4418], ["Si", 0.8333, 0.5, 0.4418], ["Si", 0.0, 0.8333, 0.4418], ["Si", 0.0, 0.3333, 0.4418], ["C", 1.0, 0.5, 0.428], ["C", 0.1667, 0.8333, 0.428], ["C", 0.0, 0.0, 0.428], ["C", 0.1667, 0.3333, 0.428], ["C", 0.3333, 0.6667, 0.428], ["C", 0.3333, 0.1667, 0.428], ["C", 0.5, 0.5, 0.428], ["C", 0.6667, 0.8333, 0.428], ["C", 0.5, 1.0, 0.428], ["C", 0.6667, 0.3333, 0.428], ["C", 0.8333, 0.6667, 0.428], ["C", 0.8333, 0.1667, 0.428], ["Si", 1.0, 0.5, 0.3858], ["Si", 0.1667, 0.8333, 0.3858], ["Si", 0.0, 0.0, 0.3858], ["Si", 0.1667, 0.3333, 0.3858], ["Si", 0.3333, 0.6667, 0.3858], ["Si", 0.3333, 0.1667, 0.3858], ["Si", 0.5, 0.5, 0.3858], ["Si", 0.6667, 0.8333, 0.3858], ["Si", 0.5, 1.0, 0.3858], ["Si", 0.6667, 0.3333, 0.3858], ["Si", 0.8333, 0.6667, 0.3858], ["Si", 0.8333, 0.1667, 0.3858], ["C", 0.1667, 0.6667, 0.3718], ["C", 0.3333, 0.0, 0.3718], ["C", 0.1667, 0.1667, 0.3718], ["C", 0.3333, 0.5, 0.3718], ["C", 0.5, 0.8333, 0.3718], ["C", 0.5, 0.3333, 0.3718], ["C", 0.6667, 0.6667, 0.3718], ["C", 0.8333, 0.0, 0.3718], ["C", 0.6667, 0.1667, 0.3718], ["C", 0.8333, 0.5, 0.3718], ["C", 0.0, 0.8333, 0.3718], ["C", 0.0, 0.3333, 0.3718], ["H", 0.1667, 0.6667, 0.3479], ["H", 0.3333, 0.0, 0.3479], ["H", 0.1667, 0.1667, 0.3479], ["H", 0.3333, 0.5, 0.3479], ["H", 0.5, 0.8333, 0.3479], ["H", 0.5, 0.3333, 0.3479], ["H", 0.6667, 0.6667, 0.3479], ["H", 0.8333, 0.0, 0.3479], ["H", 0.6667, 0.1667, 0.3479], ["H", 0.8333, 0.5, 0.3479], ["H", 0.0, 0.8333, 0.3479], ["H", 0.0, 0.3333, 0.3479], ["Si", 0.0037, 0.5003, 0.0005], ["Si", 0.1667, 0.8353, 0.0008], ["Si", 0.0001, 0.9992, 0.9998], ["Si", 0.1631, 0.331, 0.9993], ["Si", 0.3364, 0.6705, 0.9997], ["Si", 0.3303, 0.1643, 0.0027], ["Si", 0.5031, 0.5035, 0.0006], ["Si", 0.6682, 0.8306, 0.9991], ["Si", 0.4989, 0.9988, 0.0002], ["Si", 0.6643, 0.3265, 0.997], ["Si", 0.8339, 0.6638, 0.9991], ["Si", 0.8356, 0.1642, 0.9994], ["C", 0.1687, 0.6683, 0.0138], ["C", 0.334, 0.0, 0.015], ["C", 0.165, 0.1659, 0.0146], ["C", 0.3335, 0.5006, 0.0127], ["C", 0.5031, 0.8334, 0.0137], ["C", 0.5004, 0.3331, 0.0134], ["C", 0.6693, 0.667, 0.0139], ["C", 0.8333, 0.9977, 0.0132], ["C", 0.6681, 0.165, 0.0129], ["C", 0.8328, 0.4963, 0.0124], ["C", 0.9981, 0.8315, 0.014], ["C", 0.9988, 0.3324, 0.0143], ["Si", 0.167, 0.667, 0.056], ["Si", 0.3334, 0.9998, 0.0565], ["Si", 0.1659, 0.1664, 0.0563], ["Si", 0.3331, 0.5001, 0.0555], ["Si", 0.5009, 0.8333, 0.0558], ["Si", 0.5004, 0.3333, 0.0559], ["Si", 0.6674, 0.6671, 0.0559], ["Si", 0.8331, 0.9993, 0.0557], ["Si", 0.6673, 0.1669, 0.0554], ["Si", 0.8328, 0.4988, 0.0553], ["Si", 0.9992, 0.8328, 0.0559], ["Si", 0.9993, 0.333, 0.056], ["C", 0.1667, 0.5, 0.0699], ["C", 0.3333, 0.8333, 0.0699], ["C", 0.1667, 1.0, 0.0699], ["C", 0.3333, 0.3333, 0.0699], ["C", 0.5, 0.6667, 0.0699], ["C", 0.5, 0.1667, 0.0699], ["C", 0.6667, 0.5, 0.0699], ["C", 0.8333, 0.8333, 0.0699], ["C", 0.6667, 1.0, 0.0699], ["C", 0.8333, 0.3333, 0.0699], ["C", 0.0, 0.6667, 0.0699], ["C", 0.0, 0.1667, 0.0699], ["Si", 0.1667, 0.5, 0.1121], ["Si", 0.3333, 0.8333, 0.1121], ["Si", 0.1667, 1.0, 0.1121], ["Si", 0.3333, 0.3333, 0.1121], ["Si", 0.5, 0.6667, 0.1121], ["Si", 0.5, 0.1667, 0.1121], ["Si", 0.6667, 0.5, 0.1121], ["Si", 0.8333, 0.8333, 0.1121], ["Si", 0.6667, 1.0, 0.1121], ["Si", 0.8333, 0.3333, 0.1121], ["Si", 0.0, 0.6667, 0.1121], ["Si", 0.0, 0.1667, 0.1121], ["C", 0.1667, 0.6667, 0.1261], ["C", 0.3333, 0.0, 0.1261], ["C", 0.1667, 0.1667, 0.1261], ["C", 0.3333, 0.5, 0.1261], ["C", 0.5, 0.8333, 0.1261], ["C", 0.5, 0.3333, 0.1261], ["C", 0.6667, 0.6667, 0.1261], ["C", 0.8333, 0.0, 0.1261], ["C", 0.6667, 0.1667, 0.1261], ["C", 0.8333, 0.5, 0.1261], ["C", 0.0, 0.8333, 0.1261], ["C", 0.0, 0.3333, 0.1261], ["Si", 0.1667, 0.6667, 0.1681], ["Si", 0.3333, 0.0, 0.1681], ["Si", 0.1667, 0.1667, 0.1681], ["Si", 0.3333, 0.5, 0.1681], ["Si", 0.5, 0.8333, 0.1681], ["Si", 0.5, 0.3333, 0.1681], ["Si", 0.6667, 0.6667, 0.1681], ["Si", 0.8333, 0.0, 0.1681], ["Si", 0.6667, 0.1667, 0.1681], ["Si", 0.8333, 0.5, 0.1681], ["Si", 0.0, 0.8333, 0.1681], ["Si", 0.0, 0.3333, 0.1681], ["C", 1.0, 0.5, 0.182], ["C", 0.1667, 0.8333, 0.182], ["C", 0.0, 0.0, 0.182], ["C", 0.1667, 0.3333, 0.182], ["C", 0.3333, 0.6667, 0.182], ["C", 0.3333, 0.1667, 0.182], ["C", 0.5, 0.5, 0.182], ["C", 0.6667, 0.8333, 0.182], ["C", 0.5, 1.0, 0.182], ["C", 0.6667, 0.3333, 0.182], ["C", 0.8333, 0.6667, 0.182], ["C", 0.8333, 0.1667, 0.182], ["Si", 1.0, 0.5, 0.2242], ["Si", 0.1667, 0.8333, 0.2242], ["Si", 0.0, 0.0, 0.2242], ["Si", 0.1667, 0.3333, 0.2242], ["Si", 0.3333, 0.6667, 0.2242], ["Si", 0.3333, 0.1667, 0.2242], ["Si", 0.5, 0.5, 0.2242], ["Si", 0.6667, 0.8333, 0.2242], ["Si", 0.5, 1.0, 0.2242], ["Si", 0.6667, 0.3333, 0.2242], ["Si", 0.8333, 0.6667, 0.2242], ["Si", 0.8333, 0.1667, 0.2242], ["C", 0.1667, 0.6667, 0.2382], ["C", 0.3333, 0.0, 0.2382], ["C", 0.1667, 0.1667, 0.2382], ["C", 0.3333, 0.5, 0.2382], ["C", 0.5, 0.8333, 0.2382], ["C", 0.5, 0.3333, 0.2382], ["C", 0.6667, 0.6667, 0.2382], ["C", 0.8333, 0.0, 0.2382], ["C", 0.6667, 0.1667, 0.2382], ["C", 0.8333, 0.5, 0.2382], ["C", 0.0, 0.8333, 0.2382], ["C", 0.0, 0.3333, 0.2382], ["H", 0.1667, 0.6667, 0.262], ["H", 0.3333, 0.0, 0.262], ["H", 0.1667, 0.1667, 0.262], ["H", 0.3333, 0.5, 0.262], ["H", 0.5, 0.8333, 0.262], ["H", 0.5, 0.3333, 0.262], ["H", 0.6667, 0.6667, 0.262], ["H", 0.8333, 0.0, 0.262], ["H", 0.6667, 0.1667, 0.262], ["H", 0.8333, 0.5, 0.262], ["H", 0.0, 0.8333, 0.262], ["H", 0.0, 0.3333, 0.262], ["O", 0.5161, 0.6307, 0.91], ["O", 0.0914, 0.8739, 0.6912], ["O", 0.5123, 0.3977, 0.6938], ["O", 0.3175, 0.6657, 0.6455], ["Al", 0.7282, 0.8657, 0.6857], ["O", 0.7253, 0.5433, 0.9149], ["N", 0.6125, 0.9831, 0.7572], ["O", 0.6965, 0.269, 0.6996], ["Al", 0.9822, 0.7155, 0.8278], ["O", 0.4669, 0.9787, 0.6485], ["N", 0.551, 0.197, 0.8917], ["O", 0.1324, 0.0326, 0.7468], ["O", 0.6717, 0.8212, 0.9617], ["Ga", 0.5569, 0.5275, 0.7305], ["Al", 0.4777, 0.329, 0.9507], ["Ga", 0.3631, 0.3521, 0.8473], ["Ga", 0.542, 0.0089, 0.72], ["Al", 0.3388, 0.3836, 0.6748], ["Al", 0.2921, 0.1699, 0.7287], ["Al", 0.8242, 0.0144, 0.9329], ["Ga", 0.0236, 0.3823, 0.7354], ["O", 0.2342, 0.3537, 0.8749], ["Al", 0.809, 0.2032, 0.683], ["O", 0.1932, 0.3975, 0.7941], ["Ga", 0.5178, 0.2281, 0.6782], ["O", 0.6385, 0.6753, 0.6994], ["O", 0.8332, 0.1833, 0.6463], ["O", 0.2895, 0.9163, 0.8654], ["Ga", 0.2873, 0.9938, 0.8266], ["N", 0.0004, 0.558, 0.808], ["Ga", 0.8199, 0.0285, 0.7367], ["Ga", 0.1787, 0.5808, 0.7929], ["O", 0.7427, 0.806, 0.8573], ["Al", 0.0073, 0.6846, 0.6708], ["O", 0.039, 0.6495, 0.9183], ["Al", 0.3216, 0.8139, 0.6654], ["O", 0.1682, 0.8532, 0.9648], ["O", 0.8236, 0.2382, 0.7975], ["O", 0.4894, 0.9927, 0.9643], ["Al", 0.1661, 0.0019, 0.9485], ["O", 0.9774, 0.2067, 0.7519], ["O", 0.8093, 0.8836, 0.7634], ["Al", 0.0036, 0.8765, 0.7243], ["O", 0.4058, 0.8319, 0.7023], ["O", 0.3224, 0.164, 0.9649], ["Al", 0.8059, 0.9841, 0.839], ["O", 0.8237, 0.8528, 0.9159], ["N", 0.4874, 0.0317, 0.8238], ["O", 0.7086, 0.3467, 0.8374], ["O", 0.4918, 0.497, 0.6466], ["O", 0.7958, 0.6183, 0.8102], ["O", 0.2296, 0.1998, 0.6938], ["O", 0.69, 0.4863, 0.7474], ["Ga", 0.6127, 0.811, 0.7735], ["Al", 0.8862, 0.3728, 0.8265], ["O", 0.5186, 0.5046, 0.9638], ["Al", 0.6398, 0.4709, 0.8262], ["O", 0.7332, 0.0883, 0.8543], ["O", 0.6502, 0.0024, 0.922], ["O", 0.858, 0.3546, 0.9216], ["Al", 0.3467, 0.0872, 0.8849], ["Al", 0.4742, 0.8648, 0.938], ["O", 0.8501, 0.1601, 0.9626], ["N", 0.1061, 0.8869, 0.8099], ["O", 0.1973, 0.9973, 0.9104], ["O", 0.8441, 0.5735, 0.6934], ["Al", 0.4615, 0.8338, 0.829], ["Ga", 0.8801, 0.5793, 0.773], ["O", 0.4987, 0.6135, 0.7619], ["O", 0.3424, 0.6921, 0.9629], ["Al", 0.0323, 0.2292, 0.8747], ["O", 0.6816, 0.8339, 0.6482], ["Al", 0.1561, 0.042, 0.6701], ["O", 0.1514, 0.6534, 0.6888], ["Al", 0.569, 0.6749, 0.8709], ["Al", 0.6173, 0.1572, 0.8547], ["O", 0.0005, 0.5153, 0.6456], ["Al", 0.7756, 0.4351, 0.7197], ["Ga", 0.1535, 0.8024, 0.8939], ["O", 0.9856, 0.3416, 0.6955], ["O", 0.331, 0.1541, 0.6481], ["Ga", 0.5858, 0.3961, 0.8922], ["O", 0.1673, 0.8175, 0.6451], ["O", 0.6456, 0.3415, 0.6474], ["O", 0.3533, 0.733, 0.799], ["O", 0.4079, 0.3398, 0.9157], ["O", 0.8913, 0.9331, 0.7074], ["N", 0.7133, 0.0243, 0.7009], ["O", 0.9479, 0.0513, 0.808], ["Al", 0.368, 0.4363, 0.7788], ["O", 0.9655, 0.7561, 0.7542], ["O", 0.1863, 0.5525, 0.7494], ["Ga", 0.9992, 0.2295, 0.7944], ["O", 0.6428, 0.8954, 0.8119], ["O", 0.0111, 0.0027, 0.9629], ["O", 0.9687, 0.18, 0.9128], ["O", 0.019, 0.5068, 0.9633], ["O", 0.1433, 0.323, 0.9639], ["O", 0.9827, 0.7627, 0.8672], ["Ga", 0.2869, 0.6496, 0.7165], ["Al", 0.3313, 0.4605, 0.9085], ["N", 0.5552, 0.493, 0.8604], ["O", 0.3154, 0.7956, 0.9159], ["Ga", 0.6353, 0.0719, 0.7944], ["O", 0.9959, 0.322, 0.8459], ["O", 0.0181, 0.009, 0.646], ["O", 0.373, 0.3411, 0.7471], ["O", 0.3247, 0.1643, 0.8512], ["O", 0.1814, 0.4803, 0.9199], ["O", 0.9679, 0.0442, 0.8648], ["Ga", 0.6759, 0.5613, 0.6706], ["Al", 0.6882, 0.6777, 0.9365], ["O", 0.1876, 0.3536, 0.6472], ["Ga", 0.1314, 0.479, 0.6684], ["Al", 0.1861, 0.6364, 0.9367], ["Al", 0.8636, 0.5221, 0.9352], ["O", 0.446, 0.7166, 0.8566], ["O", 0.292, 0.5, 0.6957], ["Ga", 0.0034, 0.932, 0.7823], ["Ga", 0.6689, 0.1944, 0.9279], ["Al", 0.9004, 0.8673, 0.8796], ["O", 0.4188, 0.1071, 0.7124], ["Al", 0.0092, 0.3274, 0.9386], ["N", 0.6411, 0.3147, 0.9585], ["O", 0.4576, 0.4015, 0.8082], ["O", 0.8974, 0.4435, 0.7466], ["O", 0.8255, 0.6522, 0.9622], ["O", 0.8449, 0.674, 0.6459]]}, "definitions": "The barrier for holes is the channel's valence edge less the insulator's, and that for electrons is the insulator's conduction edge less the channel's. By our own rule, the glass's valence edge passes over one filled level for every 20 anions, which in oxides usually puts it 0.2 to 0.7 eV under the highest, and with nitrogen can put it further. Its conduction edge passes over up to as many empty levels that are spread over fewer than ten atoms.", "run_times": ["r²SCAN and HSE06 on the channel's crystal (8 atoms): 8 s on 16 vCPUs (Intel Xeon).", "melt, quench and vibrations of the glass with PET-MAD, 6 runs (126 atoms): 2,597 to 2,928 s each on 4 vCPUs (AMD EPYC).", "r²SCAN relaxation of the glass in the DFT code, 6 runs (126 atoms): 178 to 878 s each on 16 vCPUs (AMD EPYC, Intel Xeon).", "levels of the glass in the DFT code, once with HSE06 and twice with dielectric-dependent PBE0, 6 runs (126 atoms): 267 to 640 s each on 16 vCPUs (AMD EPYC, Intel Xeon).", "melt and quench of the insulator on the channel with PET-MAD, 10 runs (296 atoms): 1,294 to 2,196 s each on 16 vCPUs (AMD EPYC).", "r²SCAN relaxation of the stack in the DFT code, 10 runs (392 atoms): 162 to 432 s each on 16 vCPUs (AMD EPYC, Intel Xeon)."]}